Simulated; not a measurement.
{"formula": "ZnInPS", "space_group": "R3m", "property": "point defect", "of": {"defect": "P vacancy"}, "method": {"name": "r²SCAN supercell at one k-point, searched from several starting structures in PBEsol, corrected for its size, and set against HSE06's band edges", "program": "VASP 6.6.1, with our DFT code for the band edges and the permittivity, and pydefect 0.10.1 for the correction", "known_error": "Seven anion vacancies' levels were 0.6 eV from measured ones on average; formation energies were 0.5 eV off for Schottky and Frenkel pairs, nearly all in halides, and a like calculation of neutral oxygen vacancies was 0.8 eV off."}, "notes": ["Charges from +3 to −1 were calculated, in a supercell of 48 atoms whose images lie 10.6 Å apart. There, at one mean-value k-point, away from Γ, VASP relaxed 13 defect structures with PBEsol, and then, with r²SCAN, the best at each charge that the defect held. A relaxation stops, often at its first step in the second functional, once it is predicted to gain under 4 meV more in the first or 8 meV in the second, and that gain is counted. One that runs out of steps may have up to 50 meV left. The size correction (after Kumagai and Oba) uses a static permittivity of 10.3 to 11.5 by axis.", "The remaining notes are on the crystal's structure and ground state.", "The gap in r²SCAN is typically 20 to 30% too narrow, by our tests."], "caution": "Some of these results are doubtful; see the notes after them.", "structure": {"cell": {"a": 4.033, "c": 19.538}, "sites": [["Zn", "3a", 0, 0, 0], ["In", "3a", 0, 0, 0.4977], ["P", "3a", 0, 0, 0.1196], ["S", "3a", 0, 0, 0.6279]], "relaxed_in": "r²SCAN", "starting_structure": "a calculated one from the Alexandria database"}, "values": {"host_band_gap_eV": 1.69, "stable_charges": [1, 0, -1], "further_charges_may_be_stable": true, "transition_levels": [{"charges": "+1/0", "above_valence_band_eV": 0.88, "below_conduction_band_eV": 0.81}, {"charges": "0/-1", "above_valence_band_eV": 1.31, "below_conduction_band_eV": 0.38}], "formation_energy_with_fermi_level_at_valence_band_top_eV": {"+3": 1.07, "+2": 1.13, "+1": 0.71, "0": 1.59, "-1": 2.9}, "formation_energy_with_fermi_level_in_mid_gap_eV": 1.56, "growth_for_these_energies": {"favours_the_defect": "most", "chemical_potentials_from_elements_at_0_K_eV": {"P": -0.76}, "in_equilibrium_with": ["the phases into which the crystal would decompose, in its place", "elemental In", "solid InP from the Materials Project"]}, "opposite_growth": {"chemical_potentials_from_elements_at_0_K_eV": {"P": 0.0}, "in_equilibrium_with": ["the phases into which the crystal would decompose, in its place", "elemental P"], "adds_to_formation_energy_eV": 0.76}, "unpaired_electrons": {"+1": 0, "0": 1, "-1": 0}, "capture_of_a_carrier": {"charge_before": 0, "captures": "hole", "zero_phonon_line_eV": 0.88, "relaxation_energy_eV": 0.27, "mean_phonon_energy_meV": 24, "huang_rhys_factor": 11.1, "classical_barrier_to_nonradiative_capture_eV": 0.35, "emission_peak_if_radiative_eV": 0.61, "emission_width_at_300_K_eV": 0.29}}, "ground_state": {"method": "r²SCAN", "program": "our DFT code", "energy_above_hull_meV_per_atom": 67, "magnetic_order": "none"}, "notes_on_the_results": {"notes": ["Aligned by the mean electrostatic potential, HSE06's valence-band top lies 0.27 eV below r²SCAN's, and its conduction-band bottom 0.19 eV above r²SCAN's, whose gap is 1.23 eV with the supercell's settings. Unless it is said below, a deep level stays put while those edges move, so its depth changes by that edge's shift.", "At a charge of +1, its nearest Zn (at first 2.34 Å away) moves about 0.65 Å outwards, and its 3 nearest In (at first 2.49 Å away) move about 0.3 Å inwards. At a charge of 0, with one unpaired electron and 51% of the atoms' spin on two In, its nearest Zn (at first 2.34 Å away) moves about 0.6 Å outwards, and its 3 nearest In (at first 2.49 Å away) move by 0.3 to 0.6 Å inwards. At a charge of −1, its nearest Zn (at first 2.34 Å away) moves about 0.55 Å outwards, and its 3 nearest In (at first 2.49 Å away) move by 0.3 to 0.7 Å inwards.", "At a charge of +3 it or the atoms near it can rearrange, but the best such structure that was found misses being stable by 0.36 eV where it comes nearest: its nearest Zn (at first 2.34 Å away) moves about 0.65 Å outwards, and its 3 nearest In (at first 2.49 Å away) move about 0.45 Å outwards.", "These energies put the crystal 67 meV per atom above its competing phases of other formulas, so it is taken as level with them, which narrows the chemical potentials' range or fixes them.", "At a charge of 0 the defect can capture a hole from the valence-band top, which frees 0.88 eV. The atoms then move, by 3.9 amu^½ Å in mass-weighted distance, and give 0.27 eV to phonons, so the emission peaks at 0.61 eV. Of that relaxation, 0.08 eV is the correction for the cell's size, mostly for the ions' polarisation beyond it. The motion and its forces are only those within the cell. By the forces that set off that motion, the phonons' mean energy is 24 meV, and so the Huang–Rhys factor is 11. That makes the band 0.19 eV wide at half its height in the cold, and 0.29 eV at 300 K. The two states' parabolas cross 0.35 eV up, which is the classical barrier to capture without light. Any error in HSE06's gap passes into these energies. Stiff modes rule the phonons' mean energy, so the Huang–Rhys factor is a lower bound. In our tests in GaN, this method's emission peaks were 0.15 to 0.9 eV too low.", "With the Fermi level at the valence-band top, S on P's site and a distant vacancy of S together cost 1.0 eV less, so there this vacancy may turn into such a pair.", "No growth is in equilibrium with so unstable a crystal. Its own atoms' chemical potentials are on average 0.07 eV higher than those that are used, and one element's may be many times that, which would shift the formation energies, but not the levels."]}, "run_times": {"this_property": ["Our DFT code, r²SCAN single point (4 atoms, 108 k-points): 3 s on 4 vCPUs (AMD EPYC).", "Our DFT code, HSE06 single point (4 atoms, 196 k-points): 11 s on 16 vCPUs (AMD EPYC).", "Our DFT code, r²SCAN single point with band energies (4 atoms, 196 k-points, bands at 4 k-points): 3 s on 4 vCPUs (AMD EPYC).", "Our DFT code, r²SCAN DFPT Γ-point phonons, permittivity and Born charges with their ground state (4 atoms, 256 k-points, 864-point k-mesh for the density and further k-points of its own for the field's response): 21 s on 16 vCPUs (AMD EPYC).", "pydefect, finite-size charge corrections, 16 runs: 1 to 4 s each on 4 vCPUs (AMD EPYC), summing to 46 s.", "Its runs, timed or not, include those on the perfect crystal, and any on an element, but not those behind its hull of competing phases."]}}